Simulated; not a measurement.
{"formula": "TlFe2S3", "space_group": "P2_1/m", "property": "band gap and magnetic moments under pressure", "method": {"name": "r²SCAN, from cells of slightly less and more volume with the shape and atoms relaxed, at 0 K", "program": "dft", "known_error": "In our tests of r²SCAN on nine mostly stiff crystals without moments, the gap's dE/d ln V was on average 1.0 eV from the measured one and its dE/dP 7 meV per GPa, though a soft crystal's error per GPa can be many times that, and those tests say nothing of a magnet's slopes."}, "notes": ["The slopes leave out spin–orbit coupling, which can change them.", "The remaining notes are on the crystal's structure and ground state.", "r²SCAN can choose the wrong magnetic order, or give one to a crystal that really has none."], "caution": "The crystal's structure or ground state is in some doubt; see the notes after the results.", "values": {"gap_slope_with_pressure_meV_per_GPa": null, "gap_slope_with_log_volume_eV": null, "least_direct_gap_slope_with_log_volume_eV": null, "log_moment_slope_with_log_volume": null, "hydrostatic_bulk_modulus_GPa": null}, "structure": {"cell": {"a": 7.185, "b": 5.47, "c": 7.228, "beta": 102.86}, "sites": [["Tl", "2e", 0.1711, 0.25, 0.3473], ["Fe", "4f", 0.364, 0.5001, 0.8424], ["S", "2e", 0.1162, 0.25, 0.7911], ["S", "2e", 0.6298, 0.25, 0.8993], ["S", "2e", 0.6311, 0.25, 0.3967]], "relaxed_in": "r²SCAN", "starting_structure": "a measured one from the Crystallography Open Database"}, "ground_state": {"method": "r²SCAN", "program": "dft", "energy_above_hull_meV_per_atom": 0, "band_gap_eV": 1.19, "band_gap_with_spin_orbit_eV": 1.15, "magnetic_order": "antiferromagnetic"}, "notes_on_the_results": {"notes": ["Under pressure the structure rearranges, with atoms moving by up to 0.12 Å, so the numbers that follow may be far off, and don't count as results. With 2% less and more volume (steps of 0.02 in ln V), and the shape and atoms relaxed, in the same magnetic order, the pressure changes by +0.31 and −0.23 GPa, which is a bulk modulus of 13.5 GPa. Each 1% of volume changes a by 0.57%, b by 0.10% and c by 0.56%, and the angles too. The r²SCAN gap changes by −12 meV when squeezed and by +13 meV when stretched, so dE/d ln V is 0.60 eV and dE/dP is −44.8 meV per GPa. The least direct gap changes by −23 meV when squeezed and by +23 meV when stretched, so its dE/d ln V is 1.16 eV and its dE/dP is −86.5 meV per GPa. The integral of the spin density's size, which is 1.16 μB per atom, changes by −0.35% when squeezed and by +0.32% when stretched, so d ln m/d ln V is 0.17.", "The remaining notes are on the crystal's structure and ground state.", "The crystal's relaxation began in space group Cmcm with 12 atoms in the primitive cell, and didn't keep that symmetry.", "Without a U, the gap in r²SCAN of a compound with moments on an open d shell can be several times too narrow."]}, "run_times": {"this_property": ["r²SCAN relaxation in a fixed cell, 9 runs (24 atoms, 80 k-points, spin-polarised): from 33 s (1 step) to 66 s (4 steps) on 16 vCPUs (AMD EPYC), summing to 6.8 min.", "r²SCAN single point with band energies, 3 runs (24 atoms, 80 k-points, bands at 37 k-points, spin-polarised): 27 to 31 s each on 16 vCPUs (AMD EPYC), summing to 86 s.", "Together these used 2.2 vCPU-hours."]}}